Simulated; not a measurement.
{"material": "amorphous Zr₀.₈Mg₀.₂O₁.₅₄N₀.₁₇ on GaN", "family": "amorphous insulators on GaN and silicon carbide", "design": {"channel": "GaN", "host": "Zr", "guest": "Mg", "share": 0.2, "nitrogen": 0.1}, "what": "one periodic stack of amorphous Zr₀.₈Mg₀.₂O₁.₅₄N₀.₁₇ and GaN(0001), with two interfaces", "formula": "Ga120Mg8Zr32H18N128O69", "method": "Quenched from the melt with the learned potential PET-MAD, and partly relaxed in r²SCAN with the channel's inner planes held. The barriers use this stack's line-up, HSE06 edges for the channel, and dielectric-dependent PBE0 edges for the vibrating glass. The channel is two mirrored halves, whose backs are capped with hydrogen and face each other across a gap.", "check_against_measurements": {"summary": "Barriers for holes were compared with 18 photoemission values from three groups, mostly of simple oxides on GaN. A change of insulator within one group's values was 0.63 eV off, against 1.03 eV for predicting no change, but among the metal oxides alone it was hardly better than predicting no change. Barriers for electrons failed the same check (1.6 eV off, no better than no change), and oxynitrides, the interface's own dipole and the other properties are unchecked.", "properties": {"barrier for holes": {"bar": "missed, with an error in a change of 0.63 eV, where 0.5 was allowed and predicting no change gives 1.03", "least_change_taken_as_resolved": "0.65 eV"}}, "failed": {"barrier for electrons": "an error in a change of 1.63 eV, against a bar of 0.50 and 1.60 for predicting no change"}}, "known_limit": "Against 12 measured cases on GaN and SiC, ten of this method's conduction edges were within about 0.8 eV, as often high as low. MgO's was about 3 eV too low, and that of an oxide of Al and Ti 1.5 eV too high. So a change in the barrier for electrons between insulators was no better than predicting none.", "caveats": ["By our own rule, a cell is partly crystallised if its cations' strongest Bragg peak is over half a perfect crystal's. Glassy ones have 0.15 to 0.4 of it, and some lie between.", "The hybrid's gaps of these glasses can miss those of real films by about 2 eV either way. Silica's is 9.9 eV against a measured 8.9 (Afanas'ev and Stesmans, 2000), and MgO's barriers on GaN are 2.3 eV for holes and 0.1 for electrons, against a measured 1.2 and 2.8 (Supardan and colleagues, 2019)."], "against_photoemission": "This very pair wasn't compared. In the check's ZrO₂ on GaN, the insulator's conduction edge over the channel's valence edge is 0.32 eV below one group's measured value, and the barrier for holes is 0.75 eV above one group's measured value. Nitrogen moves the valence edge, and this design may miss by another amount.", "quench_ps": 13.8, "partly_crystallised": false, "strongest_bragg_peak_of_the_cations": 0.47, "barriers_ev": {"electrons": 1.174, "holes": 0.688}, "r2scan_gap_at_one_k_point_ev": 1.971, "largest_force_left_ev_angstrom": 0.083, "structure_from_learned_potential": {"lattice_angstrom": [[9.567, 5.524, 0.0], [-9.567, 5.524, 0.0], [0.0, 0.0, 44.499]], "sites_fractional": [["Ga", 0.0014, 0.4996, 0.6293], ["Ga", 0.1715, 0.8374, 0.6296], ["Ga", 0.9992, 0.0003, 0.6324], ["Ga", 0.1652, 0.3329, 0.6298], ["Ga", 0.3391, 0.6723, 0.6296], ["Ga", 0.3359, 0.1694, 0.6297], ["Ga", 0.497, 0.5013, 0.6295], ["Ga", 0.6704, 0.8316, 0.6321], ["Ga", 0.5051, 0.003, 0.6316], ["Ga", 0.6663, 0.3349, 0.6284], ["Ga", 0.836, 0.6674, 0.6318], ["Ga", 0.8344, 0.166, 0.629], ["N", 0.1702, 0.6698, 0.616], ["N", 0.3385, 0.003, 0.6164], ["N", 0.1661, 0.166, 0.6169], ["N", 0.3303, 0.5009, 0.6157], ["N", 0.5071, 0.8379, 0.6166], ["N", 0.4998, 0.3355, 0.6152], ["N", 0.6682, 0.6643, 0.6165], ["N", 0.8346, 0.9991, 0.6164], ["N", 0.6684, 0.1682, 0.6158], ["N", 0.8344, 0.5016, 0.6161], ["N", 0.0022, 0.8359, 0.617], ["N", 0.0002, 0.333, 0.6154], ["Ga", 0.1674, 0.6672, 0.572], ["Ga", 0.3345, 0.0004, 0.5722], ["Ga", 0.1661, 0.1661, 0.5725], ["Ga", 0.3328, 0.5001, 0.5719], ["Ga", 0.5017, 0.8344, 0.5725], ["Ga", 0.4998, 0.3337, 0.5717], ["Ga", 0.6672, 0.6665, 0.5726], ["Ga", 0.8335, 0.9993, 0.5724], ["Ga", 0.6666, 0.1664, 0.572], ["Ga", 0.8335, 0.5008, 0.5721], ["Ga", 1.0, 0.8338, 0.5727], ["Ga", 0.0001, 0.3333, 0.5717], ["N", 0.0, 0.5, 0.5578], ["N", 0.1667, 0.8333, 0.5578], ["N", 0.0, 0.0, 0.5578], ["N", 0.1667, 0.3333, 0.5578], ["N", 0.3333, 0.6667, 0.5578], ["N", 0.3333, 0.1667, 0.5578], ["N", 0.5, 0.5, 0.5578], ["N", 0.6667, 0.8333, 0.5578], ["N", 0.5, 0.0, 0.5578], ["N", 0.6667, 0.3333, 0.5578], ["N", 0.8333, 0.6667, 0.5578], ["N", 0.8333, 0.1667, 0.5578], ["Ga", 0.0, 0.5, 0.5138], ["Ga", 0.1667, 0.8333, 0.5138], ["Ga", 0.0, 0.0, 0.5138], ["Ga", 0.1667, 0.3333, 0.5138], ["Ga", 0.3333, 0.6667, 0.5138], ["Ga", 0.3333, 0.1667, 0.5138], ["Ga", 0.5, 0.5, 0.5138], ["Ga", 0.6667, 0.8333, 0.5138], ["Ga", 0.5, 0.0, 0.5138], ["Ga", 0.6667, 0.3333, 0.5138], ["Ga", 0.8333, 0.6667, 0.5138], ["Ga", 0.8333, 0.1667, 0.5138], ["N", 0.1667, 0.6667, 0.4994], ["N", 0.3333, 1.0, 0.4994], ["N", 0.1667, 0.1667, 0.4994], ["N", 0.3333, 0.5, 0.4994], ["N", 0.5, 0.8333, 0.4994], ["N", 0.5, 0.3333, 0.4994], ["N", 0.6667, 0.6667, 0.4994], ["N", 0.8333, 1.0, 0.4994], ["N", 0.6667, 0.1667, 0.4994], ["N", 0.8333, 0.5, 0.4994], ["N", 0.0, 0.8333, 0.4994], ["N", 1.0, 0.3333, 0.4994], ["Ga", 0.1667, 0.6667, 0.4554], ["Ga", 0.3333, 1.0, 0.4554], ["Ga", 0.1667, 0.1667, 0.4554], ["Ga", 0.3333, 0.5, 0.4554], ["Ga", 0.5, 0.8333, 0.4554], ["Ga", 0.5, 0.3333, 0.4554], ["Ga", 0.6667, 0.6667, 0.4554], ["Ga", 0.8333, 1.0, 0.4554], ["Ga", 0.6667, 0.1667, 0.4554], ["Ga", 0.8333, 0.5, 0.4554], ["Ga", 0.0, 0.8333, 0.4554], ["Ga", 1.0, 0.3333, 0.4554], ["N", 0.0, 0.5, 0.441], ["N", 0.1667, 0.8333, 0.441], ["N", 0.0, 0.0, 0.441], ["N", 0.1667, 0.3333, 0.441], ["N", 0.3333, 0.6667, 0.441], ["N", 0.3333, 0.1667, 0.441], ["N", 0.5, 0.5, 0.441], ["N", 0.6667, 0.8333, 0.441], ["N", 0.5, 0.0, 0.441], ["N", 0.6667, 0.3333, 0.441], ["N", 0.8333, 0.6667, 0.441], ["N", 0.8333, 0.1667, 0.441], ["Ga", 0.0, 0.5, 0.3971], ["Ga", 0.1667, 0.8333, 0.3971], ["Ga", 0.0, 0.0, 0.3971], ["Ga", 0.1667, 0.3333, 0.3971], ["Ga", 0.3333, 0.6667, 0.3971], ["Ga", 0.3333, 0.1667, 0.3971], ["Ga", 0.5, 0.5, 0.3971], ["Ga", 0.6667, 0.8333, 0.3971], ["Ga", 0.5, 0.0, 0.3971], ["Ga", 0.6667, 0.3333, 0.3971], ["Ga", 0.8333, 0.6667, 0.3971], ["Ga", 0.8333, 0.1667, 0.3971], ["N", 0.1667, 0.6667, 0.3827], ["N", 0.3333, 1.0, 0.3827], ["N", 0.1667, 0.1667, 0.3827], ["N", 0.3333, 0.5, 0.3827], ["N", 0.5, 0.8333, 0.3827], ["N", 0.5, 0.3333, 0.3827], ["N", 0.6667, 0.6667, 0.3827], ["N", 0.8333, 1.0, 0.3827], ["N", 0.6667, 0.1667, 0.3827], ["N", 0.8333, 0.5, 0.3827], ["N", 0.0, 0.8333, 0.3827], ["N", 1.0, 0.3333, 0.3827], ["H", 0.3333, 1.0, 0.3598], ["H", 0.1667, 0.1667, 0.3598], ["H", 0.3333, 0.5, 0.3598], ["H", 0.5, 0.8333, 0.3598], ["H", 0.6667, 0.6667, 0.3598], ["H", 0.6667, 0.1667, 0.3598], ["H", 0.8333, 0.5, 0.3598], ["H", 0.0, 0.8333, 0.3598], ["H", 1.0, 0.3333, 0.3598], ["Ga", 0.9972, 0.4953, 0.0008], ["Ga", 0.1612, 0.8298, 0.0021], ["Ga", 0.0002, 0.0002, 0.9992], ["Ga", 0.1609, 0.3299, 0.9978], ["Ga", 0.331, 0.6634, 0.0002], ["Ga", 0.3261, 0.1618, 0.9983], ["Ga", 0.4956, 0.4983, 0.9985], ["Ga", 0.6645, 0.8312, 0.0011], ["Ga", 0.499, 0.9998, 0.0016], ["Ga", 0.6597, 0.3316, 0.9998], ["Ga", 0.8293, 0.6668, 0.0012], ["Ga", 0.8309, 0.1674, 0.9994], ["N", 0.1646, 0.6633, 0.0144], ["N", 0.3302, 0.998, 0.0141], ["N", 0.1653, 0.1674, 0.0143], ["N", 0.3299, 0.4968, 0.0137], ["N", 0.4975, 0.8311, 0.0145], ["N", 0.4927, 0.3309, 0.0135], ["N", 0.6612, 0.6633, 0.0143], ["N", 0.8297, 0.9989, 0.0142], ["N", 0.6642, 0.1677, 0.0148], ["N", 0.8294, 0.4979, 0.0137], ["N", 0.9955, 0.8317, 0.0153], ["N", 0.9973, 0.3309, 0.0148], ["Ga", 0.1667, 0.666, 0.0585], ["Ga", 0.3332, 0.0007, 0.0583], ["Ga", 0.1668, 0.1672, 0.0578], ["Ga", 0.3327, 0.4989, 0.0578], ["Ga", 0.4998, 0.8329, 0.0585], ["Ga", 0.4986, 0.3329, 0.0577], ["Ga", 0.6655, 0.6659, 0.0585], ["Ga", 0.8334, 0.0003, 0.058], ["Ga", 0.6672, 0.1673, 0.0585], ["Ga", 0.8328, 0.4994, 0.0581], ["Ga", 0.9993, 0.8338, 0.0587], ["Ga", 0.0002, 0.3326, 0.0582], ["N", 0.0, 0.5, 0.0727], ["N", 0.1667, 0.8333, 0.0727], ["N", 0.0, 0.0, 0.0727], ["N", 0.1667, 0.3333, 0.0727], ["N", 0.3333, 0.6667, 0.0727], ["N", 0.3333, 0.1667, 0.0727], ["N", 0.5, 0.5, 0.0727], ["N", 0.6667, 0.8333, 0.0727], ["N", 0.5, 0.0, 0.0727], ["N", 0.6667, 0.3333, 0.0727], ["N", 0.8333, 0.6667, 0.0727], ["N", 0.8333, 0.1667, 0.0727], ["Ga", 0.0, 0.5, 0.1167], ["Ga", 0.1667, 0.8333, 0.1167], ["Ga", 0.0, 0.0, 0.1167], ["Ga", 0.1667, 0.3333, 0.1167], ["Ga", 0.3333, 0.6667, 0.1167], ["Ga", 0.3333, 0.1667, 0.1167], ["Ga", 0.5, 0.5, 0.1167], ["Ga", 0.6667, 0.8333, 0.1167], ["Ga", 0.5, 0.0, 0.1167], ["Ga", 0.6667, 0.3333, 0.1167], ["Ga", 0.8333, 0.6667, 0.1167], ["Ga", 0.8333, 0.1667, 0.1167], ["N", 0.1667, 0.6667, 0.1311], ["N", 0.3333, 1.0, 0.1311], ["N", 0.1667, 0.1667, 0.1311], ["N", 0.3333, 0.5, 0.1311], ["N", 0.5, 0.8333, 0.1311], ["N", 0.5, 0.3333, 0.1311], ["N", 0.6667, 0.6667, 0.1311], ["N", 0.8333, 1.0, 0.1311], ["N", 0.6667, 0.1667, 0.1311], ["N", 0.8333, 0.5, 0.1311], ["N", 0.0, 0.8333, 0.1311], ["N", 1.0, 0.3333, 0.1311], ["Ga", 0.1667, 0.6667, 0.1751], ["Ga", 0.3333, 1.0, 0.1751], ["Ga", 0.1667, 0.1667, 0.1751], ["Ga", 0.3333, 0.5, 0.1751], ["Ga", 0.5, 0.8333, 0.1751], ["Ga", 0.5, 0.3333, 0.1751], ["Ga", 0.6667, 0.6667, 0.1751], ["Ga", 0.8333, 1.0, 0.1751], ["Ga", 0.6667, 0.1667, 0.1751], ["Ga", 0.8333, 0.5, 0.1751], ["Ga", 0.0, 0.8333, 0.1751], ["Ga", 1.0, 0.3333, 0.1751], ["N", 0.0, 0.5, 0.1895], ["N", 0.1667, 0.8333, 0.1895], ["N", 0.0, 0.0, 0.1895], ["N", 0.1667, 0.3333, 0.1895], ["N", 0.3333, 0.6667, 0.1895], ["N", 0.3333, 0.1667, 0.1895], ["N", 0.5, 0.5, 0.1895], ["N", 0.6667, 0.8333, 0.1895], ["N", 0.5, 0.0, 0.1895], ["N", 0.6667, 0.3333, 0.1895], ["N", 0.8333, 0.6667, 0.1895], ["N", 0.8333, 0.1667, 0.1895], ["Ga", 0.0, 0.5, 0.2335], ["Ga", 0.1667, 0.8333, 0.2335], ["Ga", 0.0, 0.0, 0.2335], ["Ga", 0.1667, 0.3333, 0.2335], ["Ga", 0.3333, 0.6667, 0.2335], ["Ga", 0.3333, 0.1667, 0.2335], ["Ga", 0.5, 0.5, 0.2335], ["Ga", 0.6667, 0.8333, 0.2335], ["Ga", 0.5, 0.0, 0.2335], ["Ga", 0.6667, 0.3333, 0.2335], ["Ga", 0.8333, 0.6667, 0.2335], ["Ga", 0.8333, 0.1667, 0.2335], ["N", 0.1667, 0.6667, 0.2478], ["N", 0.3333, 1.0, 0.2478], ["N", 0.1667, 0.1667, 0.2478], ["N", 0.3333, 0.5, 0.2478], ["N", 0.5, 0.8333, 0.2478], ["N", 0.5, 0.3333, 0.2478], ["N", 0.6667, 0.6667, 0.2478], ["N", 0.8333, 1.0, 0.2478], ["N", 0.6667, 0.1667, 0.2478], ["N", 0.8333, 0.5, 0.2478], ["N", 0.0, 0.8333, 0.2478], ["N", 1.0, 0.3333, 0.2478], ["H", 0.3333, 1.0, 0.2708], ["H", 0.1667, 0.1667, 0.2708], ["H", 0.3333, 0.5, 0.2708], ["H", 0.5, 0.8333, 0.2708], ["H", 0.6667, 0.6667, 0.2708], ["H", 0.6667, 0.1667, 0.2708], ["H", 0.8333, 0.5, 0.2708], ["H", 0.0, 0.8333, 0.2708], ["H", 1.0, 0.3333, 0.2708], ["O", 0.3436, 0.1751, 0.6716], ["Zr", 0.3339, 0.8234, 0.8163], ["O", 0.8716, 0.252, 0.7244], ["O", 0.1861, 0.8479, 0.6722], ["O", 0.129, 0.5091, 0.7849], ["N", 0.1003, 0.7646, 0.9027], ["O", 0.0177, 0.8406, 0.7213], ["Zr", 0.6656, 0.1875, 0.9332], ["O", 0.566, 0.2283, 0.793], ["Zr", 0.8194, 0.8109, 0.7035], ["N", 0.3013, 0.9344, 0.7295], ["N", 0.8258, 0.1766, 0.9568], ["Zr", 0.9909, 0.3413, 0.9279], ["O", 0.1458, 0.7714, 0.7879], ["N", 0.1561, 0.344, 0.9554], ["N", 0.6329, 0.3114, 0.7297], ["O", 0.8196, 0.3399, 0.9091], ["Zr", 0.2566, 0.958, 0.9275], ["O", 0.4702, 0.1328, 0.9087], ["Zr", 0.7065, 0.4918, 0.864], ["Zr", 0.315, 0.4878, 0.9297], ["O", 0.5064, 0.7722, 0.7337], ["O", 0.2828, 0.1204, 0.779], ["Mg", 0.1578, 0.1661, 0.933], ["O", 0.4018, 0.675, 0.8099], ["Zr", 0.0663, 0.1109, 0.8195], ["Zr", 0.4969, 0.8351, 0.9336], ["O", 0.1504, 0.3321, 0.6725], ["Zr", 0.8438, 0.0037, 0.9382], ["O", 0.5077, 0.6802, 0.9054], ["O", 0.5838, 0.0406, 0.729], ["Mg", 0.3821, 0.3456, 0.869], ["O", 0.0071, 0.5128, 0.6701], ["O", 0.8309, 0.6323, 0.9017], ["O", 0.1513, 0.6497, 0.8391], ["O", 0.8628, 0.4078, 0.7834], ["O", 0.524, 0.012, 0.6737], ["O", 0.3495, 0.4979, 0.8536], ["O", 0.3674, 0.6843, 0.6711], ["O", 0.3121, 0.1428, 0.9562], ["Zr", 0.8255, 0.0481, 0.8655], ["Zr", 0.4654, 0.1136, 0.7538], ["Mg", 0.5353, 0.6205, 0.7544], ["O", 0.6909, 0.8719, 0.8395], ["O", 0.394, 0.4501, 0.7817], ["O", 0.3122, 0.321, 0.9099], ["Zr", 0.9767, 0.841, 0.8834], ["O", 0.9806, 0.9391, 0.7913], ["Mg", 0.4002, 0.1914, 0.8188], ["O", 0.9533, 0.1554, 0.9041], ["O", 0.5002, 0.5038, 0.9556], ["O", 0.663, 0.8247, 0.9574], ["O", 0.6462, 0.3222, 0.6704], ["O", 0.0021, 0.0071, 0.6751], ["Zr", 0.5087, 0.7013, 0.8543], ["Zr", 0.8106, 0.7905, 0.8164], ["O", 0.9631, 0.5706, 0.7355], ["O", 0.6771, 0.7872, 0.7804], ["Zr", 0.98, 0.5957, 0.8148], ["Zr", 0.9771, 0.647, 0.9361], ["O", 0.1319, 0.3555, 0.7303], ["Zr", 0.7733, 0.5034, 0.7519], ["O", 0.2244, 0.6478, 0.716], ["O", 0.536, 0.3171, 0.8509], ["O", 0.6498, 0.0059, 0.9053], ["O", 0.4015, 0.4506, 0.7245], ["O", 0.6273, 0.3149, 0.9585], ["O", 0.9474, 0.1944, 0.8358], ["Mg", 0.4698, 0.311, 0.933], ["O", 0.8078, 0.8507, 0.9043], ["Zr", 0.6949, 0.1966, 0.6979], ["O", 0.7951, 0.1415, 0.7824], ["Zr", 0.034, 0.6687, 0.6946], ["O", 0.5798, 0.4664, 0.9013], ["N", 0.9486, 0.9597, 0.8501], ["O", 0.3663, 0.0094, 0.8367], ["Zr", 0.9754, 0.3212, 0.7645], ["N", 0.4167, 0.8175, 0.8583], ["O", 0.7015, 0.6214, 0.7301], ["Mg", 0.1584, 0.6577, 0.7555], ["O", 0.113, 0.1155, 0.7267], ["O", 0.1663, 0.5085, 0.9061], ["O", 0.3546, 0.6688, 0.9582], ["O", 0.5076, 0.9945, 0.9597], ["O", 0.8238, 0.6265, 0.7898], ["Zr", 0.2014, 0.0157, 0.7021], ["O", 0.3609, 0.8635, 0.9091], ["Zr", 0.2633, 0.2789, 0.7528], ["Zr", 0.4873, 0.018, 0.8724], ["O", 0.8263, 0.4231, 0.8395], ["O", 0.652, 0.6201, 0.8442], ["O", 0.3676, 0.2, 0.7263], ["O", 0.4865, 0.9471, 0.7831], ["O", 0.462, 0.4799, 0.6705], ["Zr", 0.6579, 0.9395, 0.7609], ["O", 0.1113, 0.264, 0.785], ["O", 0.6748, 0.1133, 0.8502], ["O", 0.1463, 0.0195, 0.9028], ["O", 0.8196, 0.9793, 0.7258], ["N", 0.9994, 0.008, 0.9579], ["Zr", 0.6738, 0.6479, 0.926], ["O", 0.819, 0.6625, 0.9588], ["O", 0.9959, 0.4974, 0.9583], ["O", 0.8356, 0.1668, 0.6709], ["O", 0.1402, 0.8132, 0.9606], ["O", 0.2586, 0.2419, 0.8338], ["Mg", 0.2142, 0.6852, 0.8822], ["Zr", 0.9843, 0.1683, 0.7019], ["Zr", 0.5001, 0.3488, 0.6962], ["O", 0.9215, 0.7037, 0.8441], ["Zr", 0.7287, 0.2404, 0.814], ["O", 0.8716, 0.6814, 0.6737], ["Zr", 0.4095, 0.8505, 0.7062], ["Zr", 0.2694, 0.4665, 0.8113], ["O", 0.7008, 0.8119, 0.6718], ["Zr", 0.2854, 0.5044, 0.6966], ["Mg", 0.1139, 0.9154, 0.7658]]}, "structure_after_r2scan": {"lattice_angstrom": [[9.567, 5.524, 0.0], [-9.567, 5.524, 0.0], [0.0, 0.0, 44.499]], "sites_fractional": [["Ga", 0.0035, 0.4999, 0.6294], ["Ga", 0.1739, 0.8374, 0.6298], ["Ga", 0.0021, 0.0007, 0.6324], ["Ga", 0.168, 0.3336, 0.6299], ["Ga", 0.3418, 0.6723, 0.6297], ["Ga", 0.3381, 0.1694, 0.6298], ["Ga", 0.5, 0.5013, 0.6298], ["Ga", 0.6732, 0.8315, 0.6324], ["Ga", 0.5075, 0.0028, 0.6317], ["Ga", 0.669, 0.3346, 0.6287], ["Ga", 0.8388, 0.6677, 0.6319], ["Ga", 0.8369, 0.1658, 0.6292], ["N", 0.1726, 0.67, 0.616], ["N", 0.3408, 0.0031, 0.6164], ["N", 0.1688, 0.1667, 0.6168], ["N", 0.3334, 0.5012, 0.6156], ["N", 0.5098, 0.8379, 0.6165], ["N", 0.5024, 0.3353, 0.6154], ["N", 0.6708, 0.6645, 0.6165], ["N", 0.8372, 0.999, 0.6164], ["N", 0.6708, 0.1682, 0.6159], ["N", 0.8365, 0.5017, 0.616], ["N", 0.0048, 0.8362, 0.6169], ["N", 0.0025, 0.3334, 0.6154], ["Ga", 0.1677, 0.6673, 0.5722], ["Ga", 0.3347, 0.0005, 0.5724], ["Ga", 0.1663, 0.1662, 0.5726], ["Ga", 0.3331, 0.5001, 0.572], ["Ga", 0.5021, 0.8345, 0.5726], ["Ga", 0.5001, 0.3338, 0.5719], ["Ga", 0.6676, 0.6666, 0.5727], ["Ga", 0.8337, 0.9992, 0.5726], ["Ga", 0.6668, 0.1664, 0.5721], ["Ga", 0.8337, 0.5009, 0.5722], ["Ga", 0.0003, 0.8339, 0.5728], ["Ga", 0.0003, 0.3334, 0.5719], ["N", 0.0, 0.5, 0.5578], ["N", 0.1667, 0.8333, 0.5578], ["N", 0.0, 0.0, 0.5578], ["N", 0.1667, 0.3333, 0.5578], ["N", 0.3333, 0.6667, 0.5578], ["N", 0.3333, 0.1667, 0.5578], ["N", 0.5, 0.5, 0.5578], ["N", 0.6667, 0.8333, 0.5578], ["N", 0.5, 0.0, 0.5578], ["N", 0.6667, 0.3333, 0.5578], ["N", 0.8333, 0.6667, 0.5578], ["N", 0.8333, 0.1667, 0.5578], ["Ga", 0.0, 0.5, 0.5138], ["Ga", 0.1667, 0.8333, 0.5138], ["Ga", 0.0, 0.0, 0.5138], ["Ga", 0.1667, 0.3333, 0.5138], ["Ga", 0.3333, 0.6667, 0.5138], ["Ga", 0.3333, 0.1667, 0.5138], ["Ga", 0.5, 0.5, 0.5138], ["Ga", 0.6667, 0.8333, 0.5138], ["Ga", 0.5, 0.0, 0.5138], ["Ga", 0.6667, 0.3333, 0.5138], ["Ga", 0.8333, 0.6667, 0.5138], ["Ga", 0.8333, 0.1667, 0.5138], ["N", 0.1667, 0.6667, 0.4994], ["N", 0.3333, 1.0, 0.4994], ["N", 0.1667, 0.1667, 0.4994], ["N", 0.3333, 0.5, 0.4994], ["N", 0.5, 0.8333, 0.4994], ["N", 0.5, 0.3333, 0.4994], ["N", 0.6667, 0.6667, 0.4994], ["N", 0.8333, 1.0, 0.4994], ["N", 0.6667, 0.1667, 0.4994], ["N", 0.8333, 0.5, 0.4994], ["N", 0.0, 0.8333, 0.4994], ["N", 1.0, 0.3333, 0.4994], ["Ga", 0.1667, 0.6667, 0.4554], ["Ga", 0.3333, 1.0, 0.4554], ["Ga", 0.1667, 0.1667, 0.4554], ["Ga", 0.3333, 0.5, 0.4554], ["Ga", 0.5, 0.8333, 0.4554], ["Ga", 0.5, 0.3333, 0.4554], ["Ga", 0.6667, 0.6667, 0.4554], ["Ga", 0.8333, 1.0, 0.4554], ["Ga", 0.6667, 0.1667, 0.4554], ["Ga", 0.8333, 0.5, 0.4554], ["Ga", 0.0, 0.8333, 0.4554], ["Ga", 1.0, 0.3333, 0.4554], ["N", 0.0, 0.5, 0.441], ["N", 0.1667, 0.8333, 0.441], ["N", 0.0, 0.0, 0.441], ["N", 0.1667, 0.3333, 0.441], ["N", 0.3333, 0.6667, 0.441], ["N", 0.3333, 0.1667, 0.441], ["N", 0.5, 0.5, 0.441], ["N", 0.6667, 0.8333, 0.441], ["N", 0.5, 0.0, 0.441], ["N", 0.6667, 0.3333, 0.441], ["N", 0.8333, 0.6667, 0.441], ["N", 0.8333, 0.1667, 0.441], ["Ga", 0.0, 0.5, 0.3971], ["Ga", 0.1667, 0.8333, 0.3971], ["Ga", 0.0, 0.0, 0.3971], ["Ga", 0.1667, 0.3333, 0.3971], ["Ga", 0.3333, 0.6667, 0.3971], ["Ga", 0.3333, 0.1667, 0.3971], ["Ga", 0.5, 0.5, 0.3971], ["Ga", 0.6667, 0.8333, 0.3971], ["Ga", 0.5, 0.0, 0.3971], ["Ga", 0.6667, 0.3333, 0.3971], ["Ga", 0.8333, 0.6667, 0.3971], ["Ga", 0.8333, 0.1667, 0.3971], ["N", 0.1667, 0.6667, 0.3827], ["N", 0.3333, 1.0, 0.3827], ["N", 0.1667, 0.1667, 0.3827], ["N", 0.3333, 0.5, 0.3827], ["N", 0.5, 0.8333, 0.3827], ["N", 0.5, 0.3333, 0.3827], ["N", 0.6667, 0.6667, 0.3827], ["N", 0.8333, 1.0, 0.3827], ["N", 0.6667, 0.1667, 0.3827], ["N", 0.8333, 0.5, 0.3827], ["N", 0.0, 0.8333, 0.3827], ["N", 1.0, 0.3333, 0.3827], ["H", 0.3333, 1.0, 0.3598], ["H", 0.1667, 0.1667, 0.3598], ["H", 0.3333, 0.5, 0.3598], ["H", 0.5, 0.8333, 0.3598], ["H", 0.6667, 0.6667, 0.3598], ["H", 0.6667, 0.1667, 0.3598], ["H", 0.8333, 0.5, 0.3598], ["H", 0.0, 0.8333, 0.3598], ["H", 1.0, 0.3333, 0.3598], ["Ga", 0.9968, 0.4962, 0.0006], ["Ga", 0.1606, 0.8306, 0.0021], ["Ga", 0.9995, 0.0008, 0.9991], ["Ga", 0.1603, 0.3309, 0.9978], ["Ga", 0.3308, 0.6643, 0.0003], ["Ga", 0.3258, 0.1623, 0.9984], ["Ga", 0.4953, 0.499, 0.9988], ["Ga", 0.664, 0.8318, 0.0011], ["Ga", 0.4984, 0.9999, 0.0013], ["Ga", 0.6588, 0.3318, 0.0001], ["Ga", 0.8287, 0.6671, 0.0011], ["Ga", 0.8301, 0.1684, 0.9993], ["N", 0.1643, 0.664, 0.0144], ["N", 0.3298, 0.9983, 0.0141], ["N", 0.165, 0.168, 0.0143], ["N", 0.3297, 0.4978, 0.0138], ["N", 0.4972, 0.8317, 0.0146], ["N", 0.4923, 0.3316, 0.0137], ["N", 0.6612, 0.6641, 0.0143], ["N", 0.829, 0.9997, 0.0143], ["N", 0.6632, 0.1678, 0.0148], ["N", 0.8291, 0.4985, 0.0138], ["N", 0.9949, 0.832, 0.0152], ["N", 0.9967, 0.332, 0.0148], ["Ga", 0.1666, 0.666, 0.0584], ["Ga", 0.3332, 0.0007, 0.0583], ["Ga", 0.1667, 0.1674, 0.0577], ["Ga", 0.3326, 0.4989, 0.0577], ["Ga", 0.4998, 0.8331, 0.0585], ["Ga", 0.4984, 0.333, 0.0577], ["Ga", 0.6655, 0.666, 0.0584], ["Ga", 0.8333, 0.0005, 0.058], ["Ga", 0.667, 0.1672, 0.0583], ["Ga", 0.8328, 0.4995, 0.0581], ["Ga", 0.9991, 0.8338, 0.0586], ["Ga", 0.0001, 0.3328, 0.0582], ["N", 0.0, 0.5, 0.0727], ["N", 0.1667, 0.8333, 0.0727], ["N", 0.0, 0.0, 0.0727], ["N", 0.1667, 0.3333, 0.0727], ["N", 0.3333, 0.6667, 0.0727], ["N", 0.3333, 0.1667, 0.0727], ["N", 0.5, 0.5, 0.0727], ["N", 0.6667, 0.8333, 0.0727], ["N", 0.5, 0.0, 0.0727], ["N", 0.6667, 0.3333, 0.0727], ["N", 0.8333, 0.6667, 0.0727], ["N", 0.8333, 0.1667, 0.0727], ["Ga", 0.0, 0.5, 0.1167], ["Ga", 0.1667, 0.8333, 0.1167], ["Ga", 0.0, 0.0, 0.1167], ["Ga", 0.1667, 0.3333, 0.1167], ["Ga", 0.3333, 0.6667, 0.1167], ["Ga", 0.3333, 0.1667, 0.1167], ["Ga", 0.5, 0.5, 0.1167], ["Ga", 0.6667, 0.8333, 0.1167], ["Ga", 0.5, 0.0, 0.1167], ["Ga", 0.6667, 0.3333, 0.1167], ["Ga", 0.8333, 0.6667, 0.1167], ["Ga", 0.8333, 0.1667, 0.1167], ["N", 0.1667, 0.6667, 0.1311], ["N", 0.3333, 1.0, 0.1311], ["N", 0.1667, 0.1667, 0.1311], ["N", 0.3333, 0.5, 0.1311], ["N", 0.5, 0.8333, 0.1311], ["N", 0.5, 0.3333, 0.1311], ["N", 0.6667, 0.6667, 0.1311], ["N", 0.8333, 1.0, 0.1311], ["N", 0.6667, 0.1667, 0.1311], ["N", 0.8333, 0.5, 0.1311], ["N", 0.0, 0.8333, 0.1311], ["N", 1.0, 0.3333, 0.1311], ["Ga", 0.1667, 0.6667, 0.1751], ["Ga", 0.3333, 1.0, 0.1751], ["Ga", 0.1667, 0.1667, 0.1751], ["Ga", 0.3333, 0.5, 0.1751], ["Ga", 0.5, 0.8333, 0.1751], ["Ga", 0.5, 0.3333, 0.1751], ["Ga", 0.6667, 0.6667, 0.1751], ["Ga", 0.8333, 1.0, 0.1751], ["Ga", 0.6667, 0.1667, 0.1751], ["Ga", 0.8333, 0.5, 0.1751], ["Ga", 0.0, 0.8333, 0.1751], ["Ga", 1.0, 0.3333, 0.1751], ["N", 0.0, 0.5, 0.1895], ["N", 0.1667, 0.8333, 0.1895], ["N", 0.0, 0.0, 0.1895], ["N", 0.1667, 0.3333, 0.1895], ["N", 0.3333, 0.6667, 0.1895], ["N", 0.3333, 0.1667, 0.1895], ["N", 0.5, 0.5, 0.1895], ["N", 0.6667, 0.8333, 0.1895], ["N", 0.5, 0.0, 0.1895], ["N", 0.6667, 0.3333, 0.1895], ["N", 0.8333, 0.6667, 0.1895], ["N", 0.8333, 0.1667, 0.1895], ["Ga", 0.0, 0.5, 0.2335], ["Ga", 0.1667, 0.8333, 0.2335], ["Ga", 0.0, 0.0, 0.2335], ["Ga", 0.1667, 0.3333, 0.2335], ["Ga", 0.3333, 0.6667, 0.2335], ["Ga", 0.3333, 0.1667, 0.2335], ["Ga", 0.5, 0.5, 0.2335], ["Ga", 0.6667, 0.8333, 0.2335], ["Ga", 0.5, 0.0, 0.2335], ["Ga", 0.6667, 0.3333, 0.2335], ["Ga", 0.8333, 0.6667, 0.2335], ["Ga", 0.8333, 0.1667, 0.2335], ["N", 0.1667, 0.6667, 0.2478], ["N", 0.3333, 1.0, 0.2478], ["N", 0.1667, 0.1667, 0.2478], ["N", 0.3333, 0.5, 0.2478], ["N", 0.5, 0.8333, 0.2478], ["N", 0.5, 0.3333, 0.2478], ["N", 0.6667, 0.6667, 0.2478], ["N", 0.8333, 1.0, 0.2478], ["N", 0.6667, 0.1667, 0.2478], ["N", 0.8333, 0.5, 0.2478], ["N", 0.0, 0.8333, 0.2478], ["N", 1.0, 0.3333, 0.2478], ["H", 0.3333, 1.0, 0.2708], ["H", 0.1667, 0.1667, 0.2708], ["H", 0.3333, 0.5, 0.2708], ["H", 0.5, 0.8333, 0.2708], ["H", 0.6667, 0.6667, 0.2708], ["H", 0.6667, 0.1667, 0.2708], ["H", 0.8333, 0.5, 0.2708], ["H", 0.0, 0.8333, 0.2708], ["H", 1.0, 0.3333, 0.2708], ["O", 0.3472, 0.1741, 0.6715], ["Zr", 0.3375, 0.8226, 0.816], ["O", 0.8806, 0.2547, 0.7237], ["O", 0.1913, 0.8476, 0.6722], ["O", 0.1449, 0.5153, 0.7825], ["N", 0.1011, 0.766, 0.9025], ["O", 0.0234, 0.8403, 0.7207], ["Zr", 0.6629, 0.1878, 0.9331], ["O", 0.5773, 0.2222, 0.7945], ["Zr", 0.8252, 0.8105, 0.7035], ["N", 0.3068, 0.9315, 0.7301], ["N", 0.8231, 0.1765, 0.9568], ["Zr", 0.9898, 0.3424, 0.9277], ["O", 0.1501, 0.7735, 0.7887], ["N", 0.1541, 0.3439, 0.9556], ["N", 0.6405, 0.3117, 0.7303], ["O", 0.818, 0.3434, 0.9098], ["Zr", 0.2557, 0.958, 0.9273], ["O", 0.4672, 0.1314, 0.9088], ["Zr", 0.7028, 0.4872, 0.8647], ["Zr", 0.3141, 0.488, 0.9301], ["O", 0.5139, 0.7713, 0.7332], ["O", 0.2957, 0.1222, 0.7785], ["Mg", 0.1574, 0.1669, 0.9333], ["O", 0.4098, 0.6772, 0.81], ["Zr", 0.0597, 0.1129, 0.8196], ["Zr", 0.4957, 0.8342, 0.9334], ["O", 0.1569, 0.3346, 0.6722], ["Zr", 0.8429, 0.0052, 0.9382], ["O", 0.5058, 0.6778, 0.9057], ["O", 0.5902, 0.0402, 0.729], ["Mg", 0.3707, 0.337, 0.8687], ["O", 0.0098, 0.513, 0.6701], ["O", 0.8322, 0.638, 0.9015], ["O", 0.1544, 0.6434, 0.8388], ["O", 0.8755, 0.4121, 0.7844], ["O", 0.5284, 0.0105, 0.6735], ["O", 0.3502, 0.4947, 0.8526], ["O", 0.3724, 0.6837, 0.6708], ["O", 0.3106, 0.1428, 0.9565], ["Zr", 0.818, 0.0438, 0.8661], ["Zr", 0.4747, 0.1153, 0.7548], ["Mg", 0.5436, 0.6202, 0.754], ["O", 0.6892, 0.8705, 0.8388], ["O", 0.4026, 0.449, 0.7817], ["O", 0.312, 0.3226, 0.9101], ["Zr", 0.9772, 0.8449, 0.8832], ["O", 0.986, 0.9424, 0.7919], ["Mg", 0.404, 0.1899, 0.8189], ["O", 0.9511, 0.1576, 0.9041], ["O", 0.499, 0.5044, 0.9561], ["O", 0.6634, 0.8271, 0.9577], ["O", 0.6514, 0.321, 0.6705], ["O", 0.0085, 0.009, 0.6749], ["Zr", 0.5088, 0.6986, 0.8538], ["Zr", 0.8125, 0.791, 0.8165], ["O", 0.9703, 0.5734, 0.7359], ["O", 0.6836, 0.7879, 0.7801], ["Zr", 0.9831, 0.5995, 0.8159], ["Zr", 0.9773, 0.6487, 0.936], ["O", 0.141, 0.3541, 0.7297], ["Zr", 0.7803, 0.504, 0.7527], ["O", 0.2306, 0.6474, 0.7158], ["O", 0.5296, 0.3187, 0.8517], ["O", 0.6491, 0.0059, 0.9056], ["O", 0.4094, 0.4491, 0.7246], ["O", 0.6238, 0.3113, 0.959], ["O", 0.9333, 0.1928, 0.8352], ["Mg", 0.4681, 0.3105, 0.9332], ["O", 0.8052, 0.8542, 0.9039], ["Zr", 0.7018, 0.1955, 0.6982], ["O", 0.8053, 0.1436, 0.7808], ["Zr", 0.0388, 0.6689, 0.6947], ["O", 0.5842, 0.4647, 0.903], ["N", 0.9451, 0.9618, 0.8503], ["O", 0.3656, 0.0059, 0.8365], ["Zr", 0.9858, 0.3279, 0.7634], ["N", 0.4167, 0.8151, 0.8586], ["O", 0.7105, 0.6216, 0.73], ["Mg", 0.1681, 0.6673, 0.7551], ["O", 0.12, 0.1137, 0.727], ["O", 0.1654, 0.508, 0.9064], ["O", 0.355, 0.6697, 0.9584], ["O", 0.5055, 0.9934, 0.9596], ["O", 0.8247, 0.6254, 0.7903], ["Zr", 0.2093, 0.0151, 0.7024], ["O", 0.3604, 0.8631, 0.9092], ["Zr", 0.2714, 0.2782, 0.7527], ["Zr", 0.4837, 0.0153, 0.8724], ["O", 0.8255, 0.4244, 0.8401], ["O", 0.6573, 0.6221, 0.8448], ["O", 0.3759, 0.1991, 0.7262], ["O", 0.4918, 0.943, 0.7829], ["O", 0.4671, 0.4788, 0.6705], ["Zr", 0.6644, 0.9401, 0.7607], ["O", 0.1182, 0.2684, 0.7849], ["O", 0.6712, 0.1125, 0.8509], ["O", 0.1465, 0.0216, 0.9028], ["O", 0.8277, 0.9799, 0.7254], ["N", 0.9976, 0.0091, 0.9579], ["Zr", 0.6736, 0.6485, 0.926], ["O", 0.8178, 0.6622, 0.9589], ["O", 0.9946, 0.4983, 0.9584], ["O", 0.8409, 0.1652, 0.6708], ["O", 0.1377, 0.8141, 0.9607], ["O", 0.2525, 0.2303, 0.8339], ["Mg", 0.2142, 0.6846, 0.882], ["Zr", 0.9913, 0.1674, 0.7019], ["Zr", 0.5066, 0.3482, 0.6964], ["O", 0.9318, 0.7131, 0.8439], ["Zr", 0.7461, 0.2395, 0.8148], ["O", 0.8766, 0.6817, 0.6734], ["Zr", 0.4159, 0.8494, 0.706], ["Zr", 0.276, 0.4696, 0.8099], ["O", 0.706, 0.8127, 0.6718], ["Zr", 0.2928, 0.5041, 0.6968], ["Mg", 0.1208, 0.919, 0.7669]]}, "definitions": "The barrier for holes is the channel's valence edge less the insulator's, and that for electrons is the insulator's conduction edge less the channel's. By our own rule, the glass's valence edge passes over one filled level for every 20 anions, which in oxides usually puts it 0.2 to 0.7 eV under the highest, and with nitrogen can put it further. Its conduction edge passes over up to as many empty levels that are spread over fewer than ten atoms.", "run_times": ["r²SCAN and HSE06 on the channel's crystal (4 atoms): 11 s on 16 vCPUs (Intel Xeon).", "melt, quench and vibrations of the glass with PET-MAD, 6 runs (106 atoms): 839 to 1,718 s each on 4 vCPUs (AMD EPYC, Intel Xeon).", "r²SCAN relaxation of the glass in the DFT code, 6 runs (106 atoms): 170 to 974 s each on 16 vCPUs (AMD EPYC, Intel Xeon).", "levels of the glass in the DFT code, once with HSE06 and twice with dielectric-dependent PBE0, 6 runs (106 atoms): 231 to 317 s each on 16 vCPUs (AMD EPYC).", "melt and quench of the insulator on the channel with PET-MAD, 10 runs (285 atoms): 745 to 1,762 s each on 16 vCPUs (AMD EPYC, Intel Xeon).", "r²SCAN relaxation of the stack in the DFT code, 10 runs (375 atoms): 302 to 993 s each on 16 vCPUs (AMD EPYC, Intel Xeon)."]}